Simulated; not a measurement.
{"formula": "MgZrZnGa", "space_group": "Pmmm", "property": "surface energy and work function", "of": {"face": "(0 0 1)", "terminations": ["MgZn, with ZrGa at 2.16 Å beneath it as cut", "ZrGa, with MgZn at 2.16 Å beneath it as cut"]}, "method": {"name": "r²SCAN on a slab", "program": "dft", "known_error": "In our r²SCAN tests, work functions were 0.2 eV too low on average and up to 0.7 (37 faces of 16 crystals), and five elements' mean surface energies within 21% of measurement; compounds' are untested."}, "notes": ["The surface stress is rough: in our test on one face of a metal, it went from 0.8 to 1.9 N/m with the mesh and the thickness.", "The cut breaks 12.2 Mg–Ga (2.93 Å), 12.2 Mg–Zr (3.00 Å), 12.2 Zn–Ga (3.00 Å) and 12.2 Zr–Zn (2.93 Å) bonds per nm², for the two new faces together.", "The slab's two sides differ, so its energy and stress are their means, and any pair of numbers is in the order of the terminations.", "The slab is bare and stoichiometric. A learned potential (PET-OMat) chose its cut and starting positions, from which r²SCAN relaxed it, with its middle held. A reconstruction may have been missed, and no other thickness was tried."], "values": {"mean_surface_energy_J_per_m2": 1.34, "work_function_eV": [3.55, 3.84], "mean_tensile_surface_stress_averaged_over_directions_N_per_m": 1.8, "outer_atoms_move_out_from_slab_middle_A": [{"Mg": 0.18, "Zn": -0.18}, {"Zr": 0.0, "Ga": -0.04}]}, "structure": {"cell": {"a": 3.939, "b": 4.164, "c": 4.326}, "sites": [["Mg", "1a", 0, 0, 0], ["Zr", "1g", 0, 0.5, 0.5], ["Zn", "1f", 0.5, 0.5, 0], ["Ga", "1d", 0.5, 0, 0.5]], "relaxed_in": "r²SCAN", "starting_structure": "a calculated one from the Alexandria database", "slab": {"atoms": 16, "thickness_A": 17.3, "surface_cell": {"a": 3.94, "b": 4.16, "gamma": 90.0}}}, "ground_state": {"method": "r²SCAN", "program": "dft", "energy_above_hull_meV_per_atom": 24, "magnetic_order": "none"}, "run_times": {"this_property": ["The learned potential PET-OMat, first guess at the structure, which DFT may not use (4 atoms): 9 s on 4 vCPUs (Intel Xeon).", "The learned potential PET-OMat, screening and relaxations of candidate slabs, 3 runs (at most 112 atoms): from 20 s (1 face) to 2.7 min (12 faces) on 16 vCPUs, summing to 3.9 min.", "r²SCAN relaxation in a fixed cell, 3 runs (16 atoms, cell with vacuum, 4 steps): from 11 s (81 k-points) to 29 s (90 k-points) on 16 vCPUs, summing to 53 s.", "r²SCAN single point, 3 runs (16 atoms, cell with vacuum): from 14 s to 15 s (both of those: 182 k-points) on 16 vCPUs (AMD EPYC), summing to 43 s.", "r²SCAN single point, 3 runs (4 atoms): from 9 s (2,873 k-points) to 17 s (2,730 k-points) on 4 vCPUs (AMD EPYC), summing to 37 s.", "Together these used 92 vCPU-minutes.", "These runs were for 3 cuts of its faces together."]}}